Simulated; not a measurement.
{"formula": "MnPt9Sb2", "space_group": "P4/mmm", "property": "plasma frequency and Fermi velocity", "method": {"name": "r²SCAN", "program": "The DFT code and BoltzTraP2 26.3.1", "known_error": "In our tests on 28 metals, its plasma frequencies missed the measured ones by 13% in the median and were mostly too high, most of all in the magnets Fe and FeSn, at 1.7 and 2.6 times the measured."}, "notes": ["BoltzTraP2 interpolated the bands from 270 irreducible k-points. The sums over the Fermi surface are at 300 K, without spin–orbit coupling. The plasma frequency is Drude's, unscreened. All electrons are taken to have one mean free path λ, which isn't calculated. Correlations that make electrons heavier are left out.", "These are the figures of the magnetic order that is given, and can change much with that order.", "The remaining notes are on the crystal's structure and ground state.", "r²SCAN can give a metal moments that are too large, or that the real one lacks, and can choose the wrong order."], "caution": "The crystal's structure or ground state is in some doubt; see the notes after the results.", "structure": {"cell": {"a": 3.998, "c": 12.083}, "sites": [["Mn", "1a", 0, 0, 0], ["Pt", "1c", 0.5, 0.5, 0], ["Pt", "2e", 0, 0.5, 0.5], ["Pt", "2h", 0.5, 0.5, 0.3354], ["Pt", "4i", 0, 0.5, 0.1599], ["Sb", "2g", 0, 0, 0.3204]], "relaxed_in": "r²SCAN", "starting_structure": "a calculated one from the Alexandria database"}, "values": {"plasma_frequency_eV": 2.26, "rms_fermi_velocity_1e5_m_per_s": 2.93, "resistivity_times_mean_free_path_1e-16_ohm_m2": 31.2, "lowest_plasma_frequency_eV": 1.84, "highest_plasma_frequency_eV": 2.44, "resistivity_times_mean_free_path_along_best_axis_1e-16_ohm_m2": 27.1, "resistivity_times_mean_free_path_along_worst_axis_1e-16_ohm_m2": 44.3, "spin_polarisation_of_current_percent": -6}, "ground_state": {"method": "r²SCAN", "program": "dft", "energy_above_hull_meV_per_atom": 62, "magnetic_order": "ferromagnetic", "kind_of_order_is_decided_in_this_method": false}, "notes_on_the_results": {"notes": ["The plasma frequency is 2.44 eV in the ab plane and 1.84 along c, with a root mean square of 2.26.", "The resistivity times λ is 27.1 × 10⁻¹⁶ Ω m² in the ab plane and 44.3 along c, with a harmonic mean of 31.2.", "The mean plasma frequency is 1.55 eV for the majority spin and 1.65 eV for the minority spin, which add in squares. In these sums the two spins have 0.15 and 0.22 states per eV and atom, with root-mean-square velocities of 3.16 and 2.77 × 10⁵ m/s. With one relaxation time, the current's spin polarisation is 6%, in favour of the minority spin.", "The remaining notes are on the crystal's structure and ground state.", "The magnetic order is undecided, since the lowest states are too close to rank with confidence."]}, "run_times": {"this_property": ["r²SCAN single point with band energies, 5 runs (12 atoms, 512 k-points, spin-polarised): from 24 s (bands at 50 k-points) to 55 s (bands at 320 k-points) on 16 vCPUs (AMD EPYC), summing to 3.3 min.", "BoltzTraP2, band interpolation and Boltzmann transport, 3 runs (12 atoms, 17 bands): from 4 s (50 irreducible k-points) to 5 s (270 irreducible k-points) on 4 vCPUs (AMD EPYC), summing to 13 s.", "Together these used 53 vCPU-minutes."]}}